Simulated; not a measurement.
{"material": "amorphous La₂Si₂O₇ on InAlAs₂", "family": "amorphous insulators on silicon, germanium and other cubic channels", "design": {"channel": "InAlAs2", "host": "Si", "guest": "La", "share": 0.5, "nitrogen": 0}, "what": "one periodic stack of amorphous La₂Si₂O₇ and InAlAs₂(001), with two interfaces", "formula": "Al24In24La26As40O103Si26", "method": "A stack is periodic, with two abrupt interfaces on InAlAs₂(001), and has no native oxide, interlayer, hydrogen or fixed charge. Both of the channel's faces end in Al and In. The insulator has just enough extra anions to take the electrons of the faces' cut bonds. The channel is an unstrained, ordered cell of eight atoms, and not a random alloy. The insulator was melted and quenched between the faces by the learned potential PET-MAD, with every mass set to 25 u, under restraints that keep the channel whole, its back bonds free of anions, the anions apart and the film unpolarised. Then r²SCAN relaxed it for up to about eight steps at one k-point, with the channel's inner planes held, and lined up the two sides by the potentials at their atoms. The insulator's edges are medians over 6 cells of the glass alone, which PET-MAD quenched and r²SCAN relaxed. They are from PBE0 with 1/ε∞ of exact exchange, in one snapshot of PET-MAD's zero-point and 300 K vibrations. The channel's edges are HSE06's at r²SCAN's lattice, with the valence edge raised as spin–orbit coupling raises r²SCAN's. The code is our DFT code, but for the channel's lattice and spin–orbit shift and the glass's ε∞, which are VASP's.", "check_against_measurements": {"summary": "This method failed its check, against internal photoemission from one group on 12 channels and photoemission from seven groups on silicon. Between channels, a change in the insulator's conduction edge over the channel's valence edge was 0.68 eV off (root mean square), where 0.5 was allowed and predicting no change gives 0.70. A change of insulator was 0.69 eV off for electrons, against 0.64, and 0.87 for holes, against 0.92. Without silica, both were about twice as far off as predicting no change. Against internal photoemission, the conduction edges of insulators other than silica lay 0.5 eV too low on silicon, on average, and 0.5 eV too high on germanium. Barriers for holes were 0.7 eV too high on average, and Al₂O₃'s and HfO₂'s on silicon 0.9 to 2.3 eV too high. Nine of the alloy channels weren't compared, SiGe among them. The channel's gap, which the barrier for electrons subtracts, is unchecked, as are the density, the permittivity and the bonds.", "properties": {}}, "caveats": ["The potential feels no long-range field, and it sets where the ions near the interface end up, and so the interface's dipole. Melting eight pairs again in r²SCAN moved their mean barriers by up to 0.7 eV, and the standard errors leave that out.", "A stack has a gap if r²SCAN gives it over 0.3 eV at its one k-point. The others are averaged in, and the mean is unsound if they are the majority.", "By our own rule, a cell is partly crystallised if its cations' strongest Bragg peak is over half a perfect crystal's. Glassy ones have 0.15 to 0.4 of it, and some lie between.", "The hybrid's gaps of these glasses can miss those of real films by about 2 eV either way. Silica's is 9.9 eV against a measured 8.9 (Afanas'ev and Stesmans, 2000)."], "this_stack": {"electron_barrier_ev": 2.433, "hole_barrier_ev": 2.961, "r2scan_gap_at_one_k_point_ev": 1.749}, "mean_of_all_stacks": {"electron_barrier_ev": 2.53, "hole_barrier_ev": 2.861, "percent_with_a_gap": 100.0}, "partly_crystallised": false, "strongest_bragg_peak_of_the_cations": 0.171, "mean_atom_of_the_channel_faces": {"bonds_to_insulator_anions": 1.938, "bonds_to_insulator_cations": 0.0, "bonds_along_the_face": 0.0, "share_with_under_four_bonds": 0.188}, "largest_force_left_ev_angstrom": 0.291, "quench_ps": 13.8, "structure_from_learned_potential": {"lattice_angstrom": [[11.771, 0.0, 0.0], [0.0, 11.771, 0.0], [0.0, 0.0, 33.269]], "sites_fractional": [["Al", 0.9664, 0.9823, 0.4437], ["In", 0.3003, 0.2964, 0.4252], ["Al", 0.9784, 0.4897, 0.4492], ["In", 0.2686, 0.7507, 0.4355], ["Al", 0.4512, 0.9573, 0.4555], ["In", 0.7671, 0.272, 0.4311], ["Al", 0.4584, 0.5401, 0.4534], ["In", 0.7111, 0.6939, 0.4398], ["As", 0.1104, 0.3796, 0.4001], ["As", 0.398, 0.1131, 0.4015], ["As", 0.1031, 0.8673, 0.4018], ["As", 0.389, 0.6227, 0.39], ["As", 0.602, 0.3821, 0.3998], ["As", 0.8928, 0.1221, 0.3949], ["As", 0.6001, 0.8675, 0.4059], ["As", 0.881, 0.6123, 0.3982], ["Al", 0.0046, 0.2496, 0.3529], ["In", 0.2443, 0.9971, 0.3568], ["Al", 0.994, 0.746, 0.355], ["In", 0.2446, 0.498, 0.3517], ["Al", 0.5073, 0.2479, 0.3546], ["In", 0.7423, 0.9929, 0.3567], ["Al", 0.5036, 0.7549, 0.3526], ["In", 0.7429, 0.4914, 0.353], ["As", 0.1142, 0.125, 0.3096], ["As", 0.3858, 0.375, 0.3096], ["As", 0.1142, 0.625, 0.3096], ["As", 0.3858, 0.875, 0.3096], ["As", 0.6142, 0.125, 0.3096], ["As", 0.8858, 0.375, 0.3096], ["As", 0.6142, 0.625, 0.3096], ["As", 0.8858, 0.875, 0.3096], ["Al", 0.0, 0.0, 0.2654], ["In", 0.25, 0.25, 0.2654], ["Al", 0.0, 0.5, 0.2654], ["In", 0.25, 0.75, 0.2654], ["Al", 0.5, 0.0, 0.2654], ["In", 0.75, 0.25, 0.2654], ["Al", 0.5, 0.5, 0.2654], ["In", 0.75, 0.75, 0.2654], ["As", 0.1142, 0.375, 0.2211], ["As", 0.3858, 0.125, 0.2211], ["As", 0.1142, 0.875, 0.2211], ["As", 0.3858, 0.625, 0.2211], ["As", 0.6142, 0.375, 0.2211], ["As", 0.8858, 0.125, 0.2211], ["As", 0.6142, 0.875, 0.2211], ["As", 0.8858, 0.625, 0.2211], ["Al", 0.0, 0.25, 0.1769], ["In", 0.25, 0.0, 0.1769], ["Al", 0.0, 0.75, 0.1769], ["In", 0.25, 0.5, 0.1769], ["Al", 0.5, 0.25, 0.1769], ["In", 0.75, 0.0, 0.1769], ["Al", 0.5, 0.75, 0.1769], ["In", 0.75, 0.5, 0.1769], ["As", 0.1142, 0.125, 0.1327], ["As", 0.3858, 0.375, 0.1327], ["As", 0.1142, 0.625, 0.1327], ["As", 0.3858, 0.875, 0.1327], ["As", 0.6142, 0.125, 0.1327], ["As", 0.8858, 0.375, 0.1327], ["As", 0.6142, 0.625, 0.1327], ["As", 0.8858, 0.875, 0.1327], ["Al", 0.0071, 0.9974, 0.0895], ["In", 0.2513, 0.248, 0.0871], ["Al", 0.0049, 0.5007, 0.0899], ["In", 0.2561, 0.7489, 0.0851], ["Al", 0.495, 0.0024, 0.0865], ["In", 0.7423, 0.2546, 0.0886], ["Al", 0.4998, 0.498, 0.0874], ["In", 0.7432, 0.7613, 0.089], ["As", 0.1219, 0.3916, 0.0417], ["As", 0.3979, 0.1379, 0.0431], ["As", 0.1309, 0.8906, 0.0421], ["As", 0.4093, 0.6313, 0.0376], ["As", 0.5969, 0.361, 0.04], ["As", 0.8927, 0.1319, 0.0507], ["As", 0.6237, 0.8886, 0.0387], ["As", 0.8986, 0.6404, 0.0498], ["Al", 0.0076, 0.2443, 0.0048], ["In", 0.2397, 0.0561, 0.9972], ["Al", 0.0004, 0.7768, 0.0027], ["In", 0.3089, 0.4642, 0.9997], ["Al", 0.4908, 0.2476, 0.9717], ["In", 0.7913, 0.9999, 0.0009], ["Al", 0.5522, 0.7458, 0.9904], ["In", 0.7362, 0.5183, 0.0243], ["Si", 0.1149, 0.3532, 0.5674], ["O", 0.8078, 0.1371, 0.7579], ["O", 0.5171, 0.1057, 0.9632], ["O", 0.5898, 0.7069, 0.7562], ["O", 0.0497, 0.559, 0.4868], ["O", 0.7616, 0.5142, 0.8114], ["Si", 0.1979, 0.5663, 0.6802], ["O", 0.5461, 0.672, 0.6603], ["O", 0.4786, 0.1633, 0.872], ["La", 0.5129, 0.0593, 0.6737], ["O", 0.4423, 0.5425, 0.5428], ["O", 0.308, 0.5355, 0.9375], ["O", 0.1767, 0.1531, 0.6811], ["O", 0.749, 0.7334, 0.8496], ["O", 0.3588, 0.9199, 0.8887], ["O", 0.0779, 0.7684, 0.6144], ["La", 0.3176, 0.1374, 0.8267], ["Si", 0.8971, 0.0036, 0.6088], ["O", 0.2151, 0.7237, 0.848], ["O", 0.3956, 0.3118, 0.7983], ["Si", 0.5849, 0.8023, 0.6408], ["Si", 0.7444, 0.5974, 0.9384], ["O", 0.3225, 0.5086, 0.6852], ["Si", 0.2704, 0.4398, 0.9045], ["O", 0.9045, 0.8726, 0.9802], ["O", 0.4809, 0.8056, 0.9504], ["O", 0.8152, 0.7398, 0.7754], ["O", 0.6439, 0.5268, 0.599], ["Si", 0.232, 0.9676, 0.8987], ["Si", 0.0355, 0.5918, 0.7508], ["Si", 0.2935, 0.6144, 0.8383], ["O", 0.0929, 0.868, 0.6857], ["O", 0.9614, 0.0391, 0.5655], ["La", 0.3719, 0.9057, 0.555], ["Si", 0.2767, 0.1483, 0.7155], ["O", 0.591, 0.5902, 0.4718], ["La", 0.0057, 0.5037, 0.953], ["La", 0.4209, 0.6315, 0.736], ["O", 0.1613, 0.866, 0.9201], ["O", 0.5015, 0.8732, 0.6125], ["O", 0.1643, 0.9652, 0.5484], ["O", 0.7823, 0.1653, 0.8752], ["O", 0.7893, 0.9375, 0.81], ["O", 0.2294, 0.1948, 0.7575], ["O", 0.5616, 0.3085, 0.9268], ["O", 0.8909, 0.9103, 0.7148], ["La", 0.3175, 0.7343, 0.9202], ["O", 0.053, 0.5616, 0.7968], ["O", 0.9472, 0.0417, 0.8981], ["O", 0.7643, 0.2275, 0.5606], ["Si", 0.377, 0.9318, 0.7506], ["O", 0.2685, 0.7117, 0.5481], ["O", 0.5457, 0.4762, 0.7772], ["O", 0.9851, 0.0495, 0.642], ["Si", 0.4929, 0.2952, 0.8843], ["O", 0.2029, 0.4602, 0.5655], ["O", 0.1623, 0.2524, 0.8442], ["O", 0.6274, 0.8843, 0.6766], ["Si", 0.0378, 0.9668, 0.5309], ["O", 0.9693, 0.309, 0.697], ["Si", 0.9763, 0.8105, 0.7043], ["O", 0.4954, 0.9997, 0.5023], ["O", 0.9125, 0.6357, 0.5959], ["O", 0.7857, 0.1193, 0.9519], ["O", 0.1424, 0.2746, 0.6067], ["La", 0.2827, 0.3413, 0.6511], ["La", 0.6959, 0.8895, 0.7448], ["O", 0.3182, 0.967, 0.7926], ["O", 0.6891, 0.7344, 0.6161], ["La", 0.1406, 0.8645, 0.8028], ["O", 0.9462, 0.3082, 0.963], ["Si", 0.1699, 0.8109, 0.6489], ["Si", 0.4734, 0.2063, 0.5902], ["O", 0.8587, 0.6585, 0.9221], ["O", 0.6647, 0.6577, 0.9735], ["O", 0.0202, 0.728, 0.7415], ["Si", 0.7069, 0.2247, 0.7439], ["La", 0.1848, 0.3794, 0.7952], ["La", 0.9927, 0.0994, 0.7128], ["O", 0.9278, 0.7225, 0.6702], ["O", 0.985, 0.4004, 0.5699], ["O", 0.2534, 0.9002, 0.6293], ["O", 0.1679, 0.0083, 0.8578], ["O", 0.0178, 0.0402, 0.4899], ["La", 0.0804, 0.6213, 0.5476], ["La", 0.6419, 0.6452, 0.5429], ["Si", 0.5261, 0.3521, 0.7979], ["La", 0.9238, 0.2479, 0.5159], ["O", 0.3955, 0.4034, 0.4629], ["O", 0.2455, 0.0742, 0.9296], ["La", 0.1679, 0.0763, 0.6117], ["Si", 0.8115, 0.0644, 0.9076], ["O", 0.1497, 0.5567, 0.7266], ["Si", 0.9395, 0.7469, 0.6216], ["La", 0.0899, 0.2022, 0.912], ["O", 0.7757, 0.0669, 0.6128], ["La", 0.6006, 0.5976, 0.8413], ["O", 0.334, 0.8795, 0.4688], ["O", 0.1181, 0.4949, 0.6508], ["O", 0.7991, 0.7045, 0.4987], ["O", 0.7704, 0.1679, 0.4819], ["O", 0.8814, 0.8678, 0.6108], ["Si", 0.9211, 0.3614, 0.738], ["Si", 0.7374, 0.2034, 0.6072], ["La", 0.7737, 0.3252, 0.9212], ["O", 0.2243, 0.6972, 0.6683], ["Si", 0.8265, 0.8066, 0.8186], ["O", 0.3826, 0.2161, 0.695], ["Si", 0.6582, 0.6057, 0.6374], ["O", 0.8607, 0.8892, 0.4596], ["O", 0.9571, 0.8023, 0.8373], ["O", 0.2315, 0.5037, 0.8619], ["O", 0.3362, 0.8034, 0.743], ["La", 0.9092, 0.4443, 0.6392], ["O", 0.7974, 0.4898, 0.9647], ["O", 0.0594, 0.6947, 0.9646], ["O", 0.7544, 0.9007, 0.5316], ["O", 0.4921, 0.2106, 0.5425], ["O", 0.1575, 0.3855, 0.9237], ["O", 0.4792, 0.7532, 0.5325], ["O", 0.1027, 0.1548, 0.982], ["O", 0.0356, 0.0166, 0.7761], ["O", 0.3882, 0.1055, 0.6059], ["Si", 0.8441, 0.8348, 0.5042], ["La", 0.3602, 0.3693, 0.5314], ["Si", 0.3792, 0.6571, 0.5268], ["O", 0.3654, 0.3176, 0.9769], ["O", 0.5586, 0.3677, 0.8478], ["O", 0.7796, 0.3478, 0.7374], ["O", 0.7966, 0.29, 0.6364], ["O", 0.9328, 0.5069, 0.7334], ["O", 0.9767, 0.8404, 0.5253], ["La", 0.9041, 0.5694, 0.8477], ["O", 0.3489, 0.627, 0.4798], ["O", 0.411, 0.6388, 0.8631], ["O", 0.3197, 0.0147, 0.7152], ["La", 0.9082, 0.1029, 0.817], ["O", 0.6453, 0.1665, 0.7063], ["O", 0.1352, 0.275, 0.5281], ["La", 0.6602, 0.0752, 0.5249], ["O", 0.3666, 0.3503, 0.8898], ["O", 0.4157, 0.3273, 0.6016], ["La", 0.9567, 0.8351, 0.913], ["O", 0.9239, 0.4289, 0.8931], ["O", 0.5965, 0.1839, 0.6137], ["O", 0.615, 0.2583, 0.7793], ["O", 0.8905, 0.377, 0.4637], ["La", 0.5377, 0.9905, 0.9144], ["O", 0.5092, 0.965, 0.7458], ["O", 0.743, 0.9465, 0.9054], ["O", 0.3106, 0.5728, 0.793], ["O", 0.7438, 0.5545, 0.6703], ["O", 0.6781, 0.538, 0.9019], ["La", 0.7245, 0.566, 0.746], ["O", 0.9847, 0.313, 0.777]]}, "structure_after_r2scan": {"lattice_angstrom": [[11.771, 0.0, 0.0], [0.0, 11.771, 0.0], [0.0, 0.0, 33.269]], "sites_fractional": [["Al", 0.963, 0.986, 0.4445], ["In", 0.2967, 0.2964, 0.4258], ["Al", 0.9739, 0.4908, 0.4505], ["In", 0.2629, 0.7517, 0.4343], ["Al", 0.4522, 0.9603, 0.4497], ["In", 0.7625, 0.271, 0.4321], ["Al", 0.4495, 0.5406, 0.4544], ["In", 0.7057, 0.696, 0.4413], ["As", 0.1073, 0.3792, 0.4012], ["As", 0.395, 0.1176, 0.3991], ["As", 0.0987, 0.8695, 0.4019], ["As", 0.3872, 0.6234, 0.3898], ["As", 0.5989, 0.381, 0.4005], ["As", 0.8904, 0.1247, 0.3954], ["As", 0.6006, 0.8659, 0.4039], ["As", 0.8765, 0.6155, 0.3998], ["Al", 0.0036, 0.25, 0.3531], ["In", 0.2429, 0.9962, 0.3565], ["Al", 0.9914, 0.7452, 0.3554], ["In", 0.2428, 0.4965, 0.3523], ["Al", 0.5072, 0.2497, 0.3538], ["In", 0.7434, 0.9938, 0.3567], ["Al", 0.5026, 0.753, 0.352], ["In", 0.7422, 0.4911, 0.3541], ["As", 0.1142, 0.125, 0.3096], ["As", 0.3858, 0.375, 0.3096], ["As", 0.1142, 0.625, 0.3096], ["As", 0.3858, 0.875, 0.3096], ["As", 0.6142, 0.125, 0.3096], ["As", 0.8858, 0.375, 0.3096], ["As", 0.6142, 0.625, 0.3096], ["As", 0.8858, 0.875, 0.3096], ["Al", 0.0, 0.0, 0.2654], ["In", 0.25, 0.25, 0.2654], ["Al", 0.0, 0.5, 0.2654], ["In", 0.25, 0.75, 0.2654], ["Al", 0.5, 0.0, 0.2654], ["In", 0.75, 0.25, 0.2654], ["Al", 0.5, 0.5, 0.2654], ["In", 0.75, 0.75, 0.2654], ["As", 0.1142, 0.375, 0.2211], ["As", 0.3858, 0.125, 0.2211], ["As", 0.1142, 0.875, 0.2211], ["As", 0.3858, 0.625, 0.2211], ["As", 0.6142, 0.375, 0.2211], ["As", 0.8858, 0.125, 0.2211], ["As", 0.6142, 0.875, 0.2211], ["As", 0.8858, 0.625, 0.2211], ["Al", 0.0, 0.25, 0.1769], ["In", 0.25, 0.0, 0.1769], ["Al", 0.0, 0.75, 0.1769], ["In", 0.25, 0.5, 0.1769], ["Al", 0.5, 0.25, 0.1769], ["In", 0.75, 0.0, 0.1769], ["Al", 0.5, 0.75, 0.1769], ["In", 0.75, 0.5, 0.1769], ["As", 0.1142, 0.125, 0.1327], ["As", 0.3858, 0.375, 0.1327], ["As", 0.1142, 0.625, 0.1327], ["As", 0.3858, 0.875, 0.1327], ["As", 0.6142, 0.125, 0.1327], ["As", 0.8858, 0.375, 0.1327], ["As", 0.6142, 0.625, 0.1327], ["As", 0.8858, 0.875, 0.1327], ["Al", 0.0032, 0.9981, 0.0901], ["In", 0.2532, 0.2451, 0.087], ["Al", 0.0017, 0.5026, 0.0899], ["In", 0.2545, 0.7492, 0.0862], ["Al", 0.4943, 0.0024, 0.0854], ["In", 0.7415, 0.2543, 0.0889], ["Al", 0.4977, 0.4986, 0.0873], ["In", 0.7442, 0.7611, 0.0886], ["As", 0.1173, 0.3863, 0.0449], ["As", 0.3876, 0.128, 0.0397], ["As", 0.1225, 0.8857, 0.0433], ["As", 0.4033, 0.6323, 0.0391], ["As", 0.5922, 0.3585, 0.0404], ["As", 0.8848, 0.126, 0.0513], ["As", 0.6249, 0.8903, 0.0392], ["As", 0.8979, 0.6409, 0.0475], ["Al", 0.9986, 0.2462, 0.0084], ["In", 0.2158, 0.0487, 0.9952], ["Al", 0.9979, 0.7775, 0.9992], ["In", 0.2896, 0.4694, 0.003], ["Al", 0.4805, 0.2612, 0.9747], ["In", 0.7923, 0.9955, 0.9975], ["Al", 0.5384, 0.7534, 0.9926], ["In", 0.7291, 0.5211, 0.0253], ["Si", 0.0937, 0.3613, 0.5713], ["O", 0.7513, 0.1443, 0.7619], ["O", 0.5377, 0.1298, 0.9642], ["O", 0.5345, 0.7177, 0.7543], ["O", 0.0388, 0.5621, 0.4891], ["O", 0.7014, 0.5224, 0.8132], ["Si", 0.1535, 0.5687, 0.6872], ["O", 0.5048, 0.6852, 0.6548], ["O", 0.4509, 0.1734, 0.8762], ["La", 0.4617, 0.0701, 0.68], ["O", 0.4209, 0.5434, 0.542], ["O", 0.2657, 0.5342, 0.9416], ["O", 0.1363, 0.1678, 0.6837], ["O", 0.6936, 0.7424, 0.8509], ["O", 0.3288, 0.9168, 0.8932], ["O", 0.059, 0.7898, 0.6219], ["La", 0.2737, 0.1527, 0.8382], ["Si", 0.8763, 0.0127, 0.6083], ["O", 0.1471, 0.7282, 0.8675], ["O", 0.3415, 0.3205, 0.8046], ["Si", 0.544, 0.8166, 0.6369], ["Si", 0.7279, 0.6074, 0.9382], ["O", 0.2791, 0.5144, 0.6938], ["Si", 0.2339, 0.4384, 0.9079], ["O", 0.9032, 0.8704, 0.9751], ["O", 0.4517, 0.8154, 0.9572], ["O", 0.7594, 0.7431, 0.7764], ["O", 0.6301, 0.5373, 0.6004], ["Si", 0.2072, 0.9749, 0.9021], ["Si", 0.982, 0.5937, 0.7552], ["Si", 0.2341, 0.6316, 0.8498], ["O", 0.0519, 0.8784, 0.6956], ["O", 0.9518, 0.0477, 0.567], ["La", 0.3601, 0.9148, 0.5436], ["Si", 0.2285, 0.1741, 0.7206], ["O", 0.5828, 0.5911, 0.4718], ["La", 0.9865, 0.5054, 0.9515], ["La", 0.3584, 0.6531, 0.7438], ["O", 0.1488, 0.9025, 0.9386], ["O", 0.4676, 0.8852, 0.6052], ["O", 0.1547, 0.9723, 0.5505], ["O", 0.7499, 0.1707, 0.8782], ["O", 0.7487, 0.9412, 0.8113], ["O", 0.1666, 0.2191, 0.7603], ["O", 0.5351, 0.3303, 0.928], ["O", 0.8431, 0.9155, 0.717], ["La", 0.2785, 0.7408, 0.9338], ["O", 0.9981, 0.5628, 0.8013], ["O", 0.907, 0.0231, 0.8882], ["O", 0.7367, 0.2504, 0.5616], ["Si", 0.328, 0.9532, 0.7575], ["O", 0.2521, 0.7196, 0.5441], ["O", 0.4813, 0.4917, 0.7812], ["O", 0.9574, 0.0561, 0.644], ["Si", 0.4627, 0.3061, 0.8872], ["O", 0.1818, 0.4689, 0.5699], ["O", 0.0999, 0.2462, 0.848], ["O", 0.5763, 0.8975, 0.6747], ["Si", 0.0278, 0.9746, 0.5327], ["O", 0.9226, 0.3125, 0.7029], ["Si", 0.9316, 0.8166, 0.7087], ["O", 0.4965, 0.0014, 0.4966], ["O", 0.9008, 0.6491, 0.5972], ["O", 0.8123, 0.1211, 0.9506], ["O", 0.1284, 0.2783, 0.6084], ["La", 0.2657, 0.3568, 0.6512], ["La", 0.6499, 0.8942, 0.7457], ["O", 0.2807, 0.9912, 0.801], ["O", 0.6561, 0.7502, 0.6152], ["La", 0.1049, 0.8661, 0.803], ["O", 0.9252, 0.3212, 0.9716], ["Si", 0.139, 0.8239, 0.6612], ["Si", 0.4455, 0.2147, 0.5947], ["O", 0.8456, 0.6627, 0.9209], ["O", 0.6505, 0.672, 0.9722], ["O", 0.9691, 0.7296, 0.7455], ["Si", 0.6542, 0.2339, 0.7471], ["La", 0.1245, 0.3841, 0.8005], ["La", 0.9577, 0.1064, 0.7141], ["O", 0.8958, 0.7332, 0.6714], ["O", 0.9621, 0.4037, 0.5746], ["O", 0.2288, 0.916, 0.6478], ["O", 0.1221, 0.9794, 0.8638], ["O", 0.0115, 0.0446, 0.4908], ["La", 0.065, 0.6319, 0.5493], ["La", 0.6266, 0.644, 0.5431], ["Si", 0.4708, 0.3647, 0.8008], ["La", 0.9058, 0.2583, 0.5197], ["O", 0.3868, 0.4042, 0.4646], ["O", 0.2244, 0.1045, 0.9183], ["La", 0.1483, 0.0771, 0.6172], ["Si", 0.7844, 0.0625, 0.9068], ["O", 0.0968, 0.5524, 0.7322], ["Si", 0.9207, 0.7605, 0.6237], ["La", 0.0367, 0.201, 0.9142], ["O", 0.7559, 0.0787, 0.608], ["La", 0.5485, 0.6061, 0.8471], ["O", 0.3338, 0.8847, 0.4651], ["O", 0.0808, 0.5024, 0.6544], ["O", 0.7842, 0.7172, 0.5011], ["O", 0.7572, 0.1739, 0.4842], ["O", 0.8588, 0.8772, 0.6098], ["Si", 0.8678, 0.3669, 0.7423], ["Si", 0.7118, 0.2148, 0.6077], ["La", 0.7478, 0.3196, 0.9291], ["O", 0.182, 0.7034, 0.6803], ["Si", 0.7785, 0.8081, 0.82], ["O", 0.3373, 0.2423, 0.7028], ["Si", 0.6254, 0.623, 0.6379], ["O", 0.8596, 0.8891, 0.4588], ["O", 0.9094, 0.791, 0.8371], ["O", 0.1869, 0.5045, 0.8667], ["O", 0.2694, 0.8296, 0.7519], ["La", 0.8735, 0.4563, 0.6423], ["O", 0.7769, 0.4987, 0.9648], ["O", 0.0645, 0.6945, 0.9623], ["O", 0.7521, 0.9244, 0.5297], ["O", 0.4419, 0.1901, 0.547], ["O", 0.1272, 0.3731, 0.9268], ["O", 0.4655, 0.7531, 0.5298], ["O", 0.0837, 0.1524, 0.9816], ["O", 0.9981, 0.0169, 0.7785], ["O", 0.3552, 0.1367, 0.6202], ["Si", 0.8359, 0.8459, 0.5045], ["La", 0.3327, 0.3705, 0.5325], ["Si", 0.3635, 0.6592, 0.5254], ["O", 0.353, 0.3244, 0.9815], ["O", 0.5158, 0.3804, 0.8492], ["O", 0.727, 0.3555, 0.74], ["O", 0.7686, 0.2962, 0.6392], ["O", 0.8786, 0.5118, 0.7371], ["O", 0.9673, 0.8477, 0.527], ["La", 0.8463, 0.5646, 0.8506], ["O", 0.3371, 0.6291, 0.478], ["O", 0.3564, 0.6521, 0.8719], ["O", 0.2755, 0.0424, 0.7239], ["La", 0.8671, 0.1117, 0.8176], ["O", 0.5952, 0.179, 0.7084], ["O", 0.1137, 0.2894, 0.5301], ["La", 0.6434, 0.0859, 0.5279], ["O", 0.3337, 0.3561, 0.8924], ["O", 0.4043, 0.3451, 0.6011], ["La", 0.9677, 0.8325, 0.9069], ["O", 0.8903, 0.4149, 0.8951], ["O", 0.5725, 0.1883, 0.6137], ["O", 0.5571, 0.2727, 0.78], ["O", 0.8836, 0.3794, 0.4643], ["La", 0.5049, 0.9987, 0.9192], ["O", 0.4618, 0.9666, 0.7486], ["O", 0.6963, 0.9608, 0.9131], ["O", 0.2443, 0.6219, 0.8018], ["O", 0.7046, 0.5749, 0.6734], ["O", 0.6601, 0.5495, 0.9015], ["La", 0.666, 0.5719, 0.7477], ["O", 0.9254, 0.3214, 0.783]]}, "definitions": "The barrier for holes is the channel's valence edge less the insulator's, and that for electrons is the insulator's conduction edge less the channel's. By our own rule, the glass's valence edge passes over one filled level for every 20 anions, which in oxides usually puts it 0.2 to 0.7 eV under the highest, and with nitrogen can put it further. Its conduction edge passes over up to as many empty levels that are spread over fewer than ten atoms.", "run_times": ["r²SCAN and HSE06 on the channel's crystal in our DFT code (8 atoms): 322 s on 16 vCPUs (Intel Xeon).", "melt, quench and vibrations of the glass with PET-MAD, 6 runs (99 atoms): 2,179 to 2,580 s each on 4 vCPUs (AMD EPYC).", "r²SCAN relaxation of the glass in our DFT code, 6 runs (99 atoms): 121 to 336 s each on 16 vCPUs (AMD EPYC, Intel Xeon).", "levels of the glass in our DFT code, once with HSE06 and twice with dielectric-dependent PBE0, 6 runs (99 atoms): 197 to 767 s each on 16 vCPUs (AMD EPYC, Intel Xeon).", "melt and quench of the insulator on the channel with PET-MAD, 10 runs (243 atoms): 858 to 1,588 s each on 16 vCPUs (AMD EPYC, Intel Xeon).", "r²SCAN relaxation of the stack in our DFT code, 10 runs (243 atoms): 388 to 1,106 s each on 16 vCPUs (AMD EPYC, Intel Xeon)."]}